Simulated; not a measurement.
{"material": "amorphous Ga₀.₅Si₀.₅O₁.₅N₀.₁₇ on 4H-SiC", "family": "amorphous insulators on GaN and silicon carbide", "design": {"channel": "4H-SiC", "host": "Si", "guest": "Ga", "share": 0.5, "nitrogen": 0.1}, "what": "one cell of amorphous Ga₀.₅Si₀.₅O₁.₅N₀.₁₇", "formula": "Ga23N7O70Si23", "method": "Quenched from the melt with the learned potential PET-MAD, which also gave the vibrations, and relaxed with its cell in r²SCAN (our DFT code). The gap with vibrations is from one snapshot, so its difference from the gap at rest is noisy. A gap is at Γ. It passes over one filled level for every 20 anions, and up to as many empty ones that are spread over fewer than ten atoms. The optical permittivity is from r²SCAN in VASP.", "check_against_measurements": {"summary": "Barriers for holes were compared with 18 photoemission values from three groups, mostly of simple oxides on GaN. A change of insulator within one group's values was 0.63 eV off, against 1.03 eV for predicting no change, but among the metal oxides alone it was hardly better than predicting no change. Barriers for electrons failed the same check (1.6 eV off, no better than no change), and oxynitrides, the interface's own dipole and the other properties are unchecked.", "properties": {"barrier for holes": {"bar": "missed, with an error in a change of 0.63 eV, where 0.5 was allowed and predicting no change gives 1.03", "least_change_taken_as_resolved": "0.65 eV"}}, "failed": {"barrier for electrons": "an error in a change of 1.63 eV, against a bar of 0.50 and 1.60 for predicting no change"}}, "known_limit": "Against 12 measured cases on GaN and SiC, ten of this method's conduction edges were within about 0.8 eV, as often high as low. MgO's was about 3 eV too low, and that of an oxide of Al and Ti 1.5 eV too high. So a change in the barrier for electrons between insulators was no better than predicting none.", "caveats": ["By our own rule, a cell is partly crystallised if its cations' strongest Bragg peak is over half a perfect crystal's. Glassy ones have 0.15 to 0.4 of it, and some lie between.", "The hybrid's gaps of these glasses can miss those of real films by about 2 eV either way. Silica's is 9.9 eV against a measured 8.9 (Afanas'ev and Stesmans, 2000), and MgO's barriers on GaN are 2.3 eV for holes and 0.1 for electrons, against a measured 1.2 and 2.8 (Supardan and colleagues, 2019)."], "quench_ps": 14.4, "partly_crystallised": false, "density_g_cm3": 3.258, "optical_permittivity_zz": 2.627, "gap_ev": {"r2scan": 3.35, "hse06": 4.507, "dielectric_dependent_pbe0": 6.566, "dielectric_dependent_pbe0_with_vibrations": 6.474}, "cations": {"Ga": {"anions_around": 4.217, "median_bond_angstrom": 1.884}, "Si": {"anions_around": 4.0, "median_bond_angstrom": 1.634}}, "largest_force_left_ev_angstrom": 0.065, "structure_from_learned_potential": {"lattice_angstrom": [[12.093, 0.0, 0.0], [0.0, 12.093, 0.0], [0.0, 0.0, 12.093]], "sites_fractional": [["O", 0.5878, 0.7442, 0.3085], ["O", 0.0766, 0.3739, 0.7412], ["Si", 0.1902, 0.0204, 0.3539], ["O", 0.8921, 0.4329, 0.4713], ["Si", 0.943, 0.4178, 0.7509], ["O", 0.339, 0.6054, 0.9939], ["O", 0.7179, 0.1833, 0.0675], ["Ga", 0.6471, 0.2978, 0.1294], ["Ga", 0.7189, 0.1388, 0.6215], ["O", 0.854, 0.9421, 0.7926], ["O", 0.9643, 0.7035, 0.8307], ["O", 0.7256, 0.123, 0.7779], ["Si", 0.3299, 0.4112, 0.2964], ["Ga", 0.3879, 0.0269, 0.3911], ["O", 0.507, 0.296, 0.0835], ["Ga", 0.6309, 0.249, 0.8209], ["O", 0.1576, 0.6018, 0.1895], ["O", 0.2822, 0.4045, 0.1685], ["O", 0.5091, 0.6099, 0.1453], ["Ga", 0.8499, 0.9723, 0.4575], ["O", 0.7036, 0.9887, 0.1647], ["O", 0.5232, 0.0795, 0.0646], ["O", 0.7461, 0.2533, 0.4988], ["Si", 0.6018, 0.0347, 0.4363], ["O", 0.0239, 0.966, 0.5648], ["O", 0.7193, 0.4573, 0.5951], ["Ga", 0.7686, 0.1947, 0.3545], ["O", 0.702, 0.569, 0.253], ["N", 0.1328, 0.8963, 0.3909], ["N", 0.5089, 0.934, 0.4092], ["O", 0.2978, 0.9987, 0.8281], ["Ga", 0.2296, 0.2849, 0.0696], ["Si", 0.6628, 0.3436, 0.5587], ["O", 0.8871, 0.3047, 0.706], ["O", 0.5599, 0.3558, 0.474], ["O", 0.0287, 0.3058, 0.3543], ["Ga", 0.155, 0.0628, 0.5925], ["Si", 0.9589, 0.4212, 0.3551], ["O", 0.4136, 0.7257, 0.4335], ["O", 0.3301, 0.1883, 0.0205], ["Ga", 0.5637, 0.8895, 0.6387], ["O", 0.9502, 0.0183, 0.0915], ["Si", 0.3065, 0.8959, 0.7364], ["O", 0.1059, 0.2115, 0.5584], ["O", 0.215, 0.9197, 0.6365], ["O", 0.2044, 0.6667, 0.3898], ["Si", 0.0383, 0.859, 0.2959], ["O", 0.5198, 0.147, 0.3983], ["Si", 0.6196, 0.6623, 0.2083], ["O", 0.8757, 0.1615, 0.2532], ["Ga", 0.9797, 0.6651, 0.991], ["O", 0.8354, 0.8447, 0.5286], ["Ga", 0.0429, 0.6466, 0.7124], ["Si", 0.5379, 0.2804, 0.3653], ["O", 0.1246, 0.9556, 0.9674], ["O", 0.5369, 0.7084, 0.9532], ["O", 0.6065, 0.041, 0.5736], ["N", 0.2532, 0.8062, 0.8346], ["O", 0.9703, 0.8091, 0.0277], ["Si", 0.7253, 0.9934, 0.8255], ["Ga", 0.0173, 0.2109, 0.2264], ["O", 0.0918, 0.2483, 0.1081], ["O", 0.9546, 0.4698, 0.8723], ["O", 0.5073, 0.2005, 0.8834], ["O", 0.7667, 0.7175, 0.6891], ["Ga", 0.1106, 0.4647, 0.8738], ["Si", 0.5315, 0.7923, 0.4201], ["O", 0.7479, 0.7983, 0.9191], ["N", 0.2555, 0.0876, 0.4659], ["O", 0.0413, 0.5241, 0.3561], ["Si", 0.8325, 0.5178, 0.5538], ["O", 0.6903, 0.379, 0.8623], ["O", 0.1252, 0.6081, 0.9734], ["Ga", 0.1152, 0.8412, 0.5358], ["Si", 0.6713, 0.7115, 0.9783], ["Ga", 0.3006, 0.8818, 0.1811], ["N", 0.616, 0.7838, 0.534], ["O", 0.0581, 0.1003, 0.7324], ["O", 0.7101, 0.4261, 0.0757], ["O", 0.4404, 0.3328, 0.2968], ["O", 0.3365, 0.7467, 0.2319], ["O", 0.1015, 0.8922, 0.1781], ["O", 0.2045, 0.4085, 0.9753], ["Ga", 0.237, 0.6661, 0.8804], ["Si", 0.033, 0.9197, 0.059], ["O", 0.6836, 0.7297, 0.1105], ["Ga", 0.8453, 0.0145, 0.1998], ["Si", 0.1045, 0.6287, 0.3062], ["O", 0.1036, 0.1194, 0.32], ["O", 0.0614, 0.7154, 0.5864], ["O", 0.6993, 0.0061, 0.9519], ["Si", 0.7509, 0.7465, 0.56], ["O", 0.7176, 0.5889, 0.9388], ["N", 0.7307, 0.0477, 0.3878], ["O", 0.8748, 0.4067, 0.254], ["O", 0.9205, 0.5245, 0.664], ["O", 0.9168, 0.5773, 0.0885], ["O", 0.3195, 0.8893, 0.0352], ["O", 0.9215, 0.9314, 0.3142], ["O", 0.8512, 0.0754, 0.585], ["Ga", 0.8118, 0.5137, 0.1662], ["Ga", 0.8355, 0.7797, 0.8028], ["Ga", 0.0267, 0.2399, 0.6825], ["Si", 0.6573, 0.0629, 0.0645], ["O", 0.7991, 0.6334, 0.4996], ["O", 0.3621, 0.5391, 0.3213], ["O", 0.2499, 0.3551, 0.3859], ["O", 0.6274, 0.2671, 0.6639], ["N", 0.2993, 0.0066, 0.2664], ["O", 0.4209, 0.8764, 0.6762], ["O", 0.1668, 0.5741, 0.7716], ["Ga", 0.1643, 0.2382, 0.4199], ["Ga", 0.9428, 0.009, 0.6877], ["O", 0.527, 0.4931, 0.9616], ["O", 0.6515, 0.2771, 0.2873], ["Ga", 0.223, 0.527, 0.0805], ["Si", 0.6601, 0.4688, 0.9542], ["Si", 0.4742, 0.6055, 0.0151], ["Si", 0.248, 0.9176, 0.9279], ["Si", 0.3311, 0.6705, 0.3414], ["Si", 0.4633, 0.1917, 0.011], ["O", 0.6418, 0.9178, 0.7603], ["O", 0.0136, 0.7286, 0.3003]]}, "structure_after_r2scan": {"lattice_angstrom": [[11.966, 0.022, 0.119], [0.022, 12.143, 0.053], [0.119, 0.053, 12.166]], "sites_fractional": [["O", 0.5877, 0.7456, 0.3049], ["O", 0.0778, 0.3749, 0.7439], ["Si", 0.1887, 0.0206, 0.3522], ["O", 0.8925, 0.431, 0.4748], ["Si", 0.942, 0.4174, 0.7539], ["O", 0.3381, 0.605, 0.9944], ["O", 0.7215, 0.1794, 0.0666], ["Ga", 0.651, 0.294, 0.1294], ["Ga", 0.7139, 0.1366, 0.6211], ["O", 0.8527, 0.9411, 0.7894], ["O", 0.9628, 0.7035, 0.8307], ["O", 0.7251, 0.1224, 0.7766], ["Si", 0.3299, 0.4138, 0.296], ["Ga", 0.3884, 0.0291, 0.3837], ["O", 0.5099, 0.2934, 0.0848], ["Ga", 0.6331, 0.2491, 0.8208], ["O", 0.1573, 0.6057, 0.1896], ["O", 0.2832, 0.4079, 0.1689], ["O", 0.5057, 0.6106, 0.1462], ["Ga", 0.8496, 0.9722, 0.4565], ["O", 0.7047, 0.9858, 0.1638], ["O", 0.524, 0.0784, 0.0665], ["O", 0.746, 0.252, 0.5004], ["Si", 0.6007, 0.035, 0.4351], ["O", 0.0259, 0.9688, 0.5643], ["O", 0.7162, 0.4551, 0.5966], ["Ga", 0.7697, 0.1963, 0.3567], ["O", 0.6967, 0.5653, 0.2526], ["N", 0.1327, 0.8955, 0.3896], ["N", 0.5084, 0.9351, 0.4068], ["O", 0.3016, 0.9959, 0.8258], ["Ga", 0.2315, 0.289, 0.0718], ["Si", 0.6605, 0.3422, 0.5595], ["O", 0.8873, 0.3046, 0.7103], ["O", 0.5589, 0.354, 0.4741], ["O", 0.0285, 0.3061, 0.3565], ["Ga", 0.1565, 0.0637, 0.5915], ["Si", 0.9589, 0.4216, 0.3575], ["O", 0.4133, 0.7261, 0.432], ["O", 0.3306, 0.1894, 0.0242], ["Ga", 0.5657, 0.8878, 0.6366], ["O", 0.9511, 0.019, 0.0929], ["Si", 0.3064, 0.8937, 0.7349], ["O", 0.108, 0.2135, 0.5606], ["O", 0.2159, 0.9208, 0.6362], ["O", 0.2024, 0.6674, 0.3896], ["Si", 0.0383, 0.8588, 0.2964], ["O", 0.5188, 0.148, 0.3966], ["Si", 0.6174, 0.661, 0.2072], ["O", 0.8753, 0.1639, 0.2525], ["Ga", 0.9764, 0.6684, 0.9908], ["O", 0.8414, 0.8409, 0.521], ["Ga", 0.0459, 0.6475, 0.7148], ["Si", 0.5381, 0.2816, 0.3649], ["O", 0.1275, 0.9577, 0.9686], ["O", 0.537, 0.706, 0.9532], ["O", 0.6027, 0.0405, 0.5715], ["N", 0.2519, 0.8057, 0.835], ["O", 0.9716, 0.8112, 0.0271], ["Si", 0.7233, 0.9928, 0.8242], ["Ga", 0.0182, 0.2137, 0.23], ["O", 0.0927, 0.2526, 0.1116], ["O", 0.9518, 0.4698, 0.8739], ["O", 0.509, 0.1997, 0.8858], ["O", 0.7638, 0.7222, 0.6861], ["Ga", 0.1092, 0.465, 0.876], ["Si", 0.5318, 0.7938, 0.4171], ["O", 0.7474, 0.7962, 0.9164], ["N", 0.2546, 0.0878, 0.4617], ["O", 0.0409, 0.5246, 0.357], ["Si", 0.8322, 0.5155, 0.5571], ["O", 0.6917, 0.3775, 0.8637], ["O", 0.1225, 0.6089, 0.974], ["Ga", 0.1155, 0.8434, 0.5351], ["Si", 0.6721, 0.708, 0.9769], ["Ga", 0.2988, 0.8832, 0.1783], ["N", 0.6183, 0.7859, 0.5287], ["O", 0.0575, 0.0996, 0.732], ["O", 0.7138, 0.4229, 0.0753], ["O", 0.4421, 0.3361, 0.2967], ["O", 0.3365, 0.7498, 0.2324], ["O", 0.1028, 0.8903, 0.1775], ["O", 0.2032, 0.4104, 0.9776], ["Ga", 0.2368, 0.6657, 0.8812], ["Si", 0.0341, 0.9205, 0.0599], ["O", 0.6843, 0.7251, 0.108], ["Ga", 0.8448, 0.0176, 0.2022], ["Si", 0.1032, 0.6301, 0.3068], ["O", 0.1007, 0.1192, 0.3216], ["O", 0.0625, 0.7189, 0.5905], ["O", 0.6988, 0.0039, 0.9506], ["Si", 0.7534, 0.7463, 0.5561], ["O", 0.7196, 0.5863, 0.9372], ["N", 0.7318, 0.0485, 0.3859], ["O", 0.8749, 0.4085, 0.2577], ["O", 0.9184, 0.523, 0.6661], ["O", 0.9146, 0.5804, 0.0899], ["O", 0.3223, 0.887, 0.0328], ["O", 0.922, 0.9334, 0.3136], ["O", 0.8465, 0.0706, 0.5841], ["Ga", 0.8105, 0.512, 0.1673], ["Ga", 0.8346, 0.7801, 0.7982], ["Ga", 0.0299, 0.2413, 0.6866], ["Si", 0.6593, 0.0601, 0.0642], ["O", 0.801, 0.6308, 0.5015], ["O", 0.3617, 0.5408, 0.3216], ["O", 0.2484, 0.3556, 0.3846], ["O", 0.6228, 0.2662, 0.6649], ["N", 0.2988, 0.0071, 0.263], ["O", 0.4215, 0.8696, 0.6736], ["O", 0.1683, 0.5742, 0.7739], ["Ga", 0.165, 0.2369, 0.4208], ["Ga", 0.9425, 0.0114, 0.6857], ["O", 0.5279, 0.4915, 0.9666], ["O", 0.6537, 0.2777, 0.2872], ["Ga", 0.2202, 0.5285, 0.0809], ["Si", 0.6623, 0.4667, 0.9559], ["Si", 0.4736, 0.6043, 0.017], ["Si", 0.2508, 0.9166, 0.9269], ["Si", 0.331, 0.6722, 0.3407], ["Si", 0.4652, 0.1908, 0.0136], ["O", 0.6385, 0.9207, 0.7588], ["O", 0.0108, 0.7295, 0.3024]]}, "run_times": ["r²SCAN and HSE06 on the channel's crystal in our DFT code (8 atoms): 8 s on 16 vCPUs (Intel Xeon).", "melt, quench and vibrations of the glass with PET-MAD, 6 runs (123 atoms): 1,172 to 3,433 s each on 4 vCPUs (AMD EPYC, Intel Xeon).", "r²SCAN relaxation of the glass in our DFT code, 6 runs (123 atoms): 211 to 495 s each on 16 vCPUs (AMD EPYC, Intel Xeon).", "levels of the glass in our DFT code, once with HSE06 and twice with dielectric-dependent PBE0, 6 runs (123 atoms): 395 to 811 s each on 16 vCPUs (AMD EPYC, Intel Xeon).", "melt and quench of the insulator on the channel with PET-MAD, 10 runs (292 atoms): 1,325 to 2,921 s each on 16 vCPUs (AMD EPYC).", "r²SCAN relaxation of the stack in our DFT code, 10 runs (388 atoms): 218 to 631 s each on 16 vCPUs (Intel Xeon)."]}